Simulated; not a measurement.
{"series": "the core lines of Si₀.₇₅Ge₀.₂₅ on Si(001) and of stacks of the same bonding, by the alloy's share of Ge", "what_changes": "the alloy's share of Ge", "about": "These values are gathered from the members' own records, and the series may have further members that aren't given here. A pair of members is compared in the methods that have both. The methods disagree on it if two put it in opposite orders, each by more than any stated margin, and it's otherwise too close to tell if one is within that margin. Signs are counted likewise. A percentage is null where the mean size is within the margin. Agreement between methods doesn't show that they're right.", "quantities": [{"quantity": "the mean Si 2p binding energy from the valence edge of the first layer, in eV, in layer 2", "methods_and_checks": [{"for": ["25% (Si, in a stack of Si₀.₇₅Ge₀.₂₅ on Si(001))"], "about": "XPS binding energies by ΔSCF in VASP 6.6.1, with plane waves to 420 eV and PAW potentials, in the screened hybrid HSE06, the meta-GGA r²SCAN and the GGA PBEsol, each self-consistent. A binding energy is the total energy with one core electron taken from one atom, less the ground state's, with the atoms held. The valence electrons relax about the hole. The hole is spherical and has no spin, and the other core electrons are frozen, so there are no multiplets, spin–orbit splittings, satellites or widths. The structures were relaxed beforehand in our DFT code's HSE06. The runs have the one k-point (¼, ¼, ¼). The electron leaves the cell, and the hole's periodic images are removed by this study's own solution of Komsa and Pasquarello's model, with the layers' calculated optical permittivities. That leaves a lone hole at its nearest interface, with the thick layer on each side going on for ever, and with any layer of under 8.5 Å between them as it is. No layer has free carriers. Each binding energy is calculated as a difference from the same line in a gas, and put on an absolute scale by the measured Si 2p at 107.3 eV in SiH₄ (as given in Ozaki, arXiv:1607.05544, 2016). A shift uses no measured value. The valence edge of Si₀.₇₅Ge₀.₂₅ is its bulk's, at the layer's middle in the clean stack, in each functional's own bands, and a crystal's includes spin–orbit coupling. Its distance from this cell's last filled level is our DFT code's, with r²SCAN's for PBEsol. A measurement from the Fermi level is higher by that level's height over the edge. Against measurements, this study's HSE06 values (r²SCAN's at metals) were off on average by 0.32 eV (28.4%) in 55 shifts of atoms at interfaces or defects (with the right sign in 50 of the 51 of 0.3 eV or more), 0.33 eV (12.1%) in 16 shifts between layers (with the right sign in 16 of the 16 of 0.3 eV or more) and 0.42 eV (42% of a typical shift of 1 eV) in 38 lines counted from another element's or from a metal's Fermi level. Our marks are 25% with nine right signs in ten for each of the first two groups, and 0.5 eV for the third. By those, the first misses. Without GeO₂'s values, whose miss led us to change Ge's PAW file, the first group was 0.29 eV (26.6%) off, and the first misses. 49 more measured values have no calculated one. A measured peak's assignment to a bonding is itself often inferred, and some were measured on another shell, as Ga's and Ge's 3d. Of the shifts in the first two groups, Si's 36 were 0.20 eV (10.8%) off. As a test of the frozen core, HSE06's shifts between gas molecules were set against all-electron ΔSCF in PySCF: Si 2p was, on average over 5 shifts, 0.26 eV (12%) too large. Each value is a layer's mean, in one small model, and atoms of one bonding differ by a few tenths of an eV in a glass. The core is frozen but for the hole."}, {"for": ["50% (Si, in a stack of Si₀.₅Ge₀.₅ on Si(001))"], "about": "XPS binding energies by ΔSCF in VASP 6.6.1, with plane waves to 420 eV and PAW potentials, in the screened hybrid HSE06, the meta-GGA r²SCAN and the GGA PBEsol, each self-consistent. A binding energy is the total energy with one core electron taken from one atom, less the ground state's, with the atoms held. The valence electrons relax about the hole. The hole is spherical and has no spin, and the other core electrons are frozen, so there are no multiplets, spin–orbit splittings, satellites or widths. The structures were relaxed beforehand in our DFT code's HSE06. The runs have the one k-point (¼, ¼, ¼). The electron leaves the cell, and the hole's periodic images are removed by this study's own solution of Komsa and Pasquarello's model, with the layers' calculated optical permittivities. That leaves a lone hole at its nearest interface, with the thick layer on each side going on for ever, and with any layer of under 8.5 Å between them as it is. No layer has free carriers. Each binding energy is calculated as a difference from the same line in a gas, and put on an absolute scale by the measured Si 2p at 107.3 eV in SiH₄ (as given in Ozaki, arXiv:1607.05544, 2016). A shift uses no measured value. The valence edge of Si₀.₅Ge₀.₅ is its bulk's, at the layer's middle in the clean stack, in each functional's own bands, and a crystal's includes spin–orbit coupling. Its distance from this cell's last filled level is our DFT code's, with r²SCAN's for PBEsol. A measurement from the Fermi level is higher by that level's height over the edge. Against measurements, this study's HSE06 values (r²SCAN's at metals) were off on average by 0.32 eV (28.4%) in 55 shifts of atoms at interfaces or defects (with the right sign in 50 of the 51 of 0.3 eV or more), 0.33 eV (12.1%) in 16 shifts between layers (with the right sign in 16 of the 16 of 0.3 eV or more) and 0.42 eV (42% of a typical shift of 1 eV) in 38 lines counted from another element's or from a metal's Fermi level. Our marks are 25% with nine right signs in ten for each of the first two groups, and 0.5 eV for the third. By those, the first misses. Without GeO₂'s values, whose miss led us to change Ge's PAW file, the first group was 0.29 eV (26.6%) off, and the first misses. 49 more measured values have no calculated one. A measured peak's assignment to a bonding is itself often inferred, and some were measured on another shell, as Ga's and Ge's 3d. Of the shifts in the first two groups, Si's 36 were 0.20 eV (10.8%) off. As a test of the frozen core, HSE06's shifts between gas molecules were set against all-electron ΔSCF in PySCF: Si 2p was, on average over 5 shifts, 0.26 eV (12%) too large. Each value is a layer's mean, in one small model, and atoms of one bonding differ by a few tenths of an eV in a glass. The core is frozen but for the hole."}, {"for": ["100% (Si, in a stack of Ge on Si(001))"], "about": "XPS binding energies by ΔSCF in VASP 6.6.1, with plane waves to 420 eV and PAW potentials, in the screened hybrid HSE06, the meta-GGA r²SCAN and the GGA PBEsol, each self-consistent. A binding energy is the total energy with one core electron taken from one atom, less the ground state's, with the atoms held. The valence electrons relax about the hole. The hole is spherical and has no spin, and the other core electrons are frozen, so there are no multiplets, spin–orbit splittings, satellites or widths. The structures were relaxed beforehand in our DFT code's HSE06. The runs have the one k-point (¼, ¼, ¼). The electron leaves the cell, and the hole's periodic images are removed by this study's own solution of Komsa and Pasquarello's model, with the layers' calculated optical permittivities. That leaves a lone hole at its nearest interface, with the thick layer on each side going on for ever, and with any layer of under 8.5 Å between them as it is. No layer has free carriers. Each binding energy is calculated as a difference from the same line in a gas, and put on an absolute scale by the measured Si 2p at 107.3 eV in SiH₄ (as given in Ozaki, arXiv:1607.05544, 2016). A shift uses no measured value. The valence edge of Ge is its bulk's, at the layer's middle in the clean stack, in each functional's own bands, and a crystal's includes spin–orbit coupling. Its distance from this cell's last filled level is our DFT code's, with r²SCAN's for PBEsol. A measurement from the Fermi level is higher by that level's height over the edge. Against measurements, this study's HSE06 values (r²SCAN's at metals) were off on average by 0.32 eV (28.4%) in 55 shifts of atoms at interfaces or defects (with the right sign in 50 of the 51 of 0.3 eV or more), 0.33 eV (12.1%) in 16 shifts between layers (with the right sign in 16 of the 16 of 0.3 eV or more) and 0.42 eV (42% of a typical shift of 1 eV) in 38 lines counted from another element's or from a metal's Fermi level. Our marks are 25% with nine right signs in ten for each of the first two groups, and 0.5 eV for the third. By those, the first misses. Without GeO₂'s values, whose miss led us to change Ge's PAW file, the first group was 0.29 eV (26.6%) off, and the first misses. 49 more measured values have no calculated one. A measured peak's assignment to a bonding is itself often inferred, and some were measured on another shell, as Ga's and Ge's 3d. Of the shifts in the first two groups, Si's 36 were 0.20 eV (10.8%) off. As a test of the frozen core, HSE06's shifts between gas molecules were set against all-electron ΔSCF in PySCF: Si 2p was, on average over 5 shifts, 0.26 eV (12%) too large. Each value is a layer's mean, in one small model, and atoms of one bonding differ by a few tenths of an eV in a glass. The core is frozen but for the hole."}], "members": [{"member": "25% (Si, in a stack of Si₀.₇₅Ge₀.₂₅ on Si(001))", "note": "In our DFT code's HSE06 its barrier for holes from Si₀.₇₅Ge₀.₂₅ into Si, as a mean over its interfaces, is 0.04 eV (21%) over the median of 4 laboratories' measurements.", "HSE06": 99.37, "r²SCAN": 99.5, "PBEsol": 99.81}, {"member": "50% (Si, in a stack of Si₀.₅Ge₀.₅ on Si(001))", "note": "In our DFT code's HSE06 its barrier for holes from Si₀.₅Ge₀.₅ into Si, as a mean over its interfaces, is 0.15 eV (42%) over one laboratory's measurement.", "HSE06": 99.62, "r²SCAN": 99.74, "PBEsol": 100.04}, {"member": "100% (Si, in a stack of Ge on Si(001))", "note": "In our DFT code's HSE06 its barrier for holes from Ge into Si, as a mean over its interfaces, is 0.19 eV (24%) over the median of 2 laboratories' measurements.", "HSE06": 100.07, "r²SCAN": 100.18, "PBEsol": 100.46}], "agreement": {"margin": 0.1, "all methods": {"on_each_member's_sign": {"agree": 3, "disagree": 0}, "on_each_pair's_order": {"agree": 3, "disagree": 0}}, "r²SCAN against HSE06": {"on_each_member's_sign": {"agree": 3, "disagree": 0}, "on_each_pair's_order": {"agree": 3, "disagree": 0}, "mean_difference": 0.12, "mean_absolute_difference_as_percent_of_the_mean_size": 0.1, "mean_absolute_difference_in_changes_between_members_as_percent_of_their_mean_size": 2.9}, "PBEsol against HSE06": {"on_each_member's_sign": {"agree": 3, "disagree": 0}, "on_each_pair's_order": {"agree": 3, "disagree": 0}, "mean_difference": 0.417, "mean_absolute_difference_as_percent_of_the_mean_size": 0.4, "mean_absolute_difference_in_changes_between_members_as_percent_of_their_mean_size": 7.1}}}, {"quantity": "the mean Ge 2p binding energy from the valence edge of the first layer, less that of gaseous GeH₄ from the vacuum, in eV, in layer 1", "methods_and_checks": [{"for": ["25% (Si₀.₇₅Ge₀.₂₅, in a stack of Si₀.₇₅Ge₀.₂₅ on Si(001))"], "about": "XPS binding energies by ΔSCF in VASP 6.6.1, with plane waves to 420 eV and PAW potentials, in the screened hybrid HSE06, the meta-GGA r²SCAN and the GGA PBEsol, each self-consistent. A binding energy is the total energy with one core electron taken from one atom, less the ground state's, with the atoms held. The valence electrons relax about the hole. The hole is spherical and has no spin, and the other core electrons are frozen, so there are no multiplets, spin–orbit splittings, satellites or widths. The structures were relaxed beforehand in our DFT code's HSE06. The runs have the one k-point (¼, ¼, ¼). The electron leaves the cell, and the hole's periodic images are removed by this study's own solution of Komsa and Pasquarello's model, with the layers' calculated optical permittivities. That leaves a lone hole at its nearest interface, with the thick layer on each side going on for ever, and with any layer of under 8.5 Å between them as it is. No layer has free carriers. Each binding energy is calculated as a difference from the same line in a gas. A shift uses no measured value. The valence edge of Si₀.₇₅Ge₀.₂₅ is its bulk's, at the layer's middle in the clean stack, in each functional's own bands, and a crystal's includes spin–orbit coupling. Its distance from this cell's last filled level is our DFT code's, with r²SCAN's for PBEsol. A measurement from the Fermi level is higher by that level's height over the edge. Against measurements, this study's HSE06 values (r²SCAN's at metals) were off on average by 0.32 eV (28.4%) in 55 shifts of atoms at interfaces or defects (with the right sign in 50 of the 51 of 0.3 eV or more), 0.33 eV (12.1%) in 16 shifts between layers (with the right sign in 16 of the 16 of 0.3 eV or more) and 0.42 eV (42% of a typical shift of 1 eV) in 38 lines counted from another element's or from a metal's Fermi level. Our marks are 25% with nine right signs in ten for each of the first two groups, and 0.5 eV for the third. By those, the first misses. Without GeO₂'s values, whose miss led us to change Ge's PAW file, the first group was 0.29 eV (26.6%) off, and the first misses. 49 more measured values have no calculated one. A measured peak's assignment to a bonding is itself often inferred, and some were measured on another shell, as Ga's and Ge's 3d. Of the shifts in the first two groups, Ge's 5 were 0.70 eV (39%) off, too small. As a test of the frozen core, HSE06's shifts between gas molecules were set against all-electron ΔSCF in PySCF: Ge 2p was, on average over 4 shifts, 0.04 eV (1%) too large. Each value is a layer's mean, in one small model, and atoms of one bonding differ by a few tenths of an eV in a glass. The core is frozen but for the hole."}, {"for": ["50% (Si₀.₅Ge₀.₅, in a stack of Si₀.₅Ge₀.₅ on Si(001))"], "about": "XPS binding energies by ΔSCF in VASP 6.6.1, with plane waves to 420 eV and PAW potentials, in the screened hybrid HSE06, the meta-GGA r²SCAN and the GGA PBEsol, each self-consistent. A binding energy is the total energy with one core electron taken from one atom, less the ground state's, with the atoms held. The valence electrons relax about the hole. The hole is spherical and has no spin, and the other core electrons are frozen, so there are no multiplets, spin–orbit splittings, satellites or widths. The structures were relaxed beforehand in our DFT code's HSE06. The runs have the one k-point (¼, ¼, ¼). The electron leaves the cell, and the hole's periodic images are removed by this study's own solution of Komsa and Pasquarello's model, with the layers' calculated optical permittivities. That leaves a lone hole at its nearest interface, with the thick layer on each side going on for ever, and with any layer of under 8.5 Å between them as it is. No layer has free carriers. Each binding energy is calculated as a difference from the same line in a gas. A shift uses no measured value. The valence edge of Si₀.₅Ge₀.₅ is its bulk's, at the layer's middle in the clean stack, in each functional's own bands, and a crystal's includes spin–orbit coupling. Its distance from this cell's last filled level is our DFT code's, with r²SCAN's for PBEsol. A measurement from the Fermi level is higher by that level's height over the edge. Against measurements, this study's HSE06 values (r²SCAN's at metals) were off on average by 0.32 eV (28.4%) in 55 shifts of atoms at interfaces or defects (with the right sign in 50 of the 51 of 0.3 eV or more), 0.33 eV (12.1%) in 16 shifts between layers (with the right sign in 16 of the 16 of 0.3 eV or more) and 0.42 eV (42% of a typical shift of 1 eV) in 38 lines counted from another element's or from a metal's Fermi level. Our marks are 25% with nine right signs in ten for each of the first two groups, and 0.5 eV for the third. By those, the first misses. Without GeO₂'s values, whose miss led us to change Ge's PAW file, the first group was 0.29 eV (26.6%) off, and the first misses. 49 more measured values have no calculated one. A measured peak's assignment to a bonding is itself often inferred, and some were measured on another shell, as Ga's and Ge's 3d. Of the shifts in the first two groups, Ge's 5 were 0.70 eV (39%) off, too small. As a test of the frozen core, HSE06's shifts between gas molecules were set against all-electron ΔSCF in PySCF: Ge 2p was, on average over 4 shifts, 0.04 eV (1%) too large. Each value is a layer's mean, in one small model, and atoms of one bonding differ by a few tenths of an eV in a glass. The core is frozen but for the hole."}, {"for": ["100% (Ge, in a stack of Ge on Si(001))"], "about": "XPS binding energies by ΔSCF in VASP 6.6.1, with plane waves to 420 eV and PAW potentials, in the screened hybrid HSE06, the meta-GGA r²SCAN and the GGA PBEsol, each self-consistent. A binding energy is the total energy with one core electron taken from one atom, less the ground state's, with the atoms held. The valence electrons relax about the hole. The hole is spherical and has no spin, and the other core electrons are frozen, so there are no multiplets, spin–orbit splittings, satellites or widths. The structures were relaxed beforehand in our DFT code's HSE06. The runs have the one k-point (¼, ¼, ¼). The electron leaves the cell, and the hole's periodic images are removed by this study's own solution of Komsa and Pasquarello's model, with the layers' calculated optical permittivities. That leaves a lone hole at its nearest interface, with the thick layer on each side going on for ever, and with any layer of under 8.5 Å between them as it is. No layer has free carriers. Each binding energy is calculated as a difference from the same line in a gas. A shift uses no measured value. The valence edge of Ge is its bulk's, at the layer's middle in the clean stack, in each functional's own bands, and a crystal's includes spin–orbit coupling. Its distance from this cell's last filled level is our DFT code's, with r²SCAN's for PBEsol. A measurement from the Fermi level is higher by that level's height over the edge. Against measurements, this study's HSE06 values (r²SCAN's at metals) were off on average by 0.32 eV (28.4%) in 55 shifts of atoms at interfaces or defects (with the right sign in 50 of the 51 of 0.3 eV or more), 0.33 eV (12.1%) in 16 shifts between layers (with the right sign in 16 of the 16 of 0.3 eV or more) and 0.42 eV (42% of a typical shift of 1 eV) in 38 lines counted from another element's or from a metal's Fermi level. Our marks are 25% with nine right signs in ten for each of the first two groups, and 0.5 eV for the third. By those, the first misses. Without GeO₂'s values, whose miss led us to change Ge's PAW file, the first group was 0.29 eV (26.6%) off, and the first misses. 49 more measured values have no calculated one. A measured peak's assignment to a bonding is itself often inferred, and some were measured on another shell, as Ga's and Ge's 3d. Of the shifts in the first two groups, Ge's 5 were 0.70 eV (39%) off, too small. As a test of the frozen core, HSE06's shifts between gas molecules were set against all-electron ΔSCF in PySCF: Ge 2p was, on average over 4 shifts, 0.04 eV (1%) too large. Each value is a layer's mean, in one small model, and atoms of one bonding differ by a few tenths of an eV in a glass. The core is frozen but for the hole."}], "members": [{"member": "25% (Si₀.₇₅Ge₀.₂₅, in a stack of Si₀.₇₅Ge₀.₂₅ on Si(001))", "note": "In our DFT code's HSE06 its barrier for holes from Si₀.₇₅Ge₀.₂₅ into Si, as a mean over its interfaces, is 0.04 eV (21%) over the median of 4 laboratories' measurements.", "HSE06": -7.97, "r²SCAN": -7.83, "PBEsol": -7.58}, {"member": "50% (Si₀.₅Ge₀.₅, in a stack of Si₀.₅Ge₀.₅ on Si(001))", "note": "In our DFT code's HSE06 its barrier for holes from Si₀.₅Ge₀.₅ into Si, as a mean over its interfaces, is 0.15 eV (42%) over one laboratory's measurement.", "HSE06": -7.73, "r²SCAN": -7.6, "PBEsol": -7.36}, {"member": "100% (Ge, in a stack of Ge on Si(001))", "note": "In our DFT code's HSE06 its barrier for holes from Ge into Si, as a mean over its interfaces, is 0.19 eV (24%) over the median of 2 laboratories' measurements.", "HSE06": -7.3, "r²SCAN": -7.19, "PBEsol": -6.96}], "agreement": {"margin": 0.1, "all methods": {"on_each_member's_sign": {"agree": 3, "disagree": 0}, "on_each_pair's_order": {"agree": 3, "disagree": 0}}, "r²SCAN against HSE06": {"on_each_member's_sign": {"agree": 3, "disagree": 0}, "on_each_pair's_order": {"agree": 3, "disagree": 0}, "mean_difference": 0.127, "mean_absolute_difference_as_percent_of_the_mean_size": 1.7, "mean_absolute_difference_in_changes_between_members_as_percent_of_their_mean_size": 4.5}, "PBEsol against HSE06": {"on_each_member's_sign": {"agree": 3, "disagree": 0}, "on_each_pair's_order": {"agree": 3, "disagree": 0}, "mean_difference": 0.367, "mean_absolute_difference_as_percent_of_the_mean_size": 4.8, "mean_absolute_difference_in_changes_between_members_as_percent_of_their_mean_size": 7.5}}}, {"quantity": "the mean Si 2p binding energy from the valence edge of the first layer, in eV, in layer 1", "methods_and_checks": [{"for": ["25% (Si₀.₇₅Ge₀.₂₅, in a stack of Si₀.₇₅Ge₀.₂₅ on Si(001))"], "about": "XPS binding energies by ΔSCF in VASP 6.6.1, with plane waves to 420 eV and PAW potentials, in the screened hybrid HSE06, the meta-GGA r²SCAN and the GGA PBEsol, each self-consistent. A binding energy is the total energy with one core electron taken from one atom, less the ground state's, with the atoms held. The valence electrons relax about the hole. The hole is spherical and has no spin, and the other core electrons are frozen, so there are no multiplets, spin–orbit splittings, satellites or widths. The structures were relaxed beforehand in our DFT code's HSE06. The runs have the one k-point (¼, ¼, ¼). The electron leaves the cell, and the hole's periodic images are removed by this study's own solution of Komsa and Pasquarello's model, with the layers' calculated optical permittivities. That leaves a lone hole at its nearest interface, with the thick layer on each side going on for ever, and with any layer of under 8.5 Å between them as it is. No layer has free carriers. Each binding energy is calculated as a difference from the same line in a gas, and put on an absolute scale by the measured Si 2p at 107.3 eV in SiH₄ (as given in Ozaki, arXiv:1607.05544, 2016). A shift uses no measured value. The valence edge of Si₀.₇₅Ge₀.₂₅ is its bulk's, at the layer's middle in the clean stack, in each functional's own bands, and a crystal's includes spin–orbit coupling. Its distance from this cell's last filled level is our DFT code's, with r²SCAN's for PBEsol. A measurement from the Fermi level is higher by that level's height over the edge. Against measurements, this study's HSE06 values (r²SCAN's at metals) were off on average by 0.32 eV (28.4%) in 55 shifts of atoms at interfaces or defects (with the right sign in 50 of the 51 of 0.3 eV or more), 0.33 eV (12.1%) in 16 shifts between layers (with the right sign in 16 of the 16 of 0.3 eV or more) and 0.42 eV (42% of a typical shift of 1 eV) in 38 lines counted from another element's or from a metal's Fermi level. Our marks are 25% with nine right signs in ten for each of the first two groups, and 0.5 eV for the third. By those, the first misses. Without GeO₂'s values, whose miss led us to change Ge's PAW file, the first group was 0.29 eV (26.6%) off, and the first misses. 49 more measured values have no calculated one. A measured peak's assignment to a bonding is itself often inferred, and some were measured on another shell, as Ga's and Ge's 3d. Of the shifts in the first two groups, Si's 36 were 0.20 eV (10.8%) off. As a test of the frozen core, HSE06's shifts between gas molecules were set against all-electron ΔSCF in PySCF: Si 2p was, on average over 5 shifts, 0.26 eV (12%) too large. Each value is a layer's mean, in one small model, and atoms of one bonding differ by a few tenths of an eV in a glass. The core is frozen but for the hole."}, {"for": ["50% (Si₀.₅Ge₀.₅, in a stack of Si₀.₅Ge₀.₅ on Si(001))"], "about": "XPS binding energies by ΔSCF in VASP 6.6.1, with plane waves to 420 eV and PAW potentials, in the screened hybrid HSE06, the meta-GGA r²SCAN and the GGA PBEsol, each self-consistent. A binding energy is the total energy with one core electron taken from one atom, less the ground state's, with the atoms held. The valence electrons relax about the hole. The hole is spherical and has no spin, and the other core electrons are frozen, so there are no multiplets, spin–orbit splittings, satellites or widths. The structures were relaxed beforehand in our DFT code's HSE06. The runs have the one k-point (¼, ¼, ¼). The electron leaves the cell, and the hole's periodic images are removed by this study's own solution of Komsa and Pasquarello's model, with the layers' calculated optical permittivities. That leaves a lone hole at its nearest interface, with the thick layer on each side going on for ever, and with any layer of under 8.5 Å between them as it is. No layer has free carriers. Each binding energy is calculated as a difference from the same line in a gas, and put on an absolute scale by the measured Si 2p at 107.3 eV in SiH₄ (as given in Ozaki, arXiv:1607.05544, 2016). A shift uses no measured value. The valence edge of Si₀.₅Ge₀.₅ is its bulk's, at the layer's middle in the clean stack, in each functional's own bands, and a crystal's includes spin–orbit coupling. Its distance from this cell's last filled level is our DFT code's, with r²SCAN's for PBEsol. A measurement from the Fermi level is higher by that level's height over the edge. Against measurements, this study's HSE06 values (r²SCAN's at metals) were off on average by 0.32 eV (28.4%) in 55 shifts of atoms at interfaces or defects (with the right sign in 50 of the 51 of 0.3 eV or more), 0.33 eV (12.1%) in 16 shifts between layers (with the right sign in 16 of the 16 of 0.3 eV or more) and 0.42 eV (42% of a typical shift of 1 eV) in 38 lines counted from another element's or from a metal's Fermi level. Our marks are 25% with nine right signs in ten for each of the first two groups, and 0.5 eV for the third. By those, the first misses. Without GeO₂'s values, whose miss led us to change Ge's PAW file, the first group was 0.29 eV (26.6%) off, and the first misses. 49 more measured values have no calculated one. A measured peak's assignment to a bonding is itself often inferred, and some were measured on another shell, as Ga's and Ge's 3d. Of the shifts in the first two groups, Si's 36 were 0.20 eV (10.8%) off. As a test of the frozen core, HSE06's shifts between gas molecules were set against all-electron ΔSCF in PySCF: Si 2p was, on average over 5 shifts, 0.26 eV (12%) too large. Each value is a layer's mean, in one small model, and atoms of one bonding differ by a few tenths of an eV in a glass. The core is frozen but for the hole."}], "members": [{"member": "25% (Si₀.₇₅Ge₀.₂₅, in a stack of Si₀.₇₅Ge₀.₂₅ on Si(001))", "note": "In our DFT code's HSE06 its barrier for holes from Si₀.₇₅Ge₀.₂₅ into Si, as a mean over its interfaces, is 0.04 eV (21%) over the median of 4 laboratories' measurements.", "HSE06": 99.37, "r²SCAN": 99.5, "PBEsol": 99.82}, {"member": "50% (Si₀.₅Ge₀.₅, in a stack of Si₀.₅Ge₀.₅ on Si(001))", "note": "In our DFT code's HSE06 its barrier for holes from Si₀.₅Ge₀.₅ into Si, as a mean over its interfaces, is 0.15 eV (42%) over one laboratory's measurement.", "HSE06": 99.62, "r²SCAN": 99.75, "PBEsol": 100.04}], "agreement": {"margin": 0.1, "all methods": {"on_each_member's_sign": {"agree": 2, "disagree": 0}, "on_each_pair's_order": {"agree": 1, "disagree": 0}}, "r²SCAN against HSE06": {"on_each_member's_sign": {"agree": 2, "disagree": 0}, "on_each_pair's_order": {"agree": 1, "disagree": 0}, "mean_difference": 0.13, "mean_absolute_difference_as_percent_of_the_mean_size": 0.1, "mean_absolute_difference_in_changes_between_members_as_percent_of_their_mean_size": 0.0}, "PBEsol against HSE06": {"on_each_member's_sign": {"agree": 2, "disagree": 0}, "on_each_pair's_order": {"agree": 1, "disagree": 0}, "mean_difference": 0.435, "mean_absolute_difference_as_percent_of_the_mean_size": 0.4, "mean_absolute_difference_in_changes_between_members_as_percent_of_their_mean_size": 12.0}}}]}